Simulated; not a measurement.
{"formula": "Sc5NbC4", "space_group": "C2/m", "property": "relaxed structure and formation energy", "method": {"name": "r²SCAN", "program": "dft", "known_error": "On alloys and other crystals with few anions or none in our tests, it missed measured formation enthalpies by 0.05 eV per atom and volumes by 1.5% on average. Its competing phases and elements may have used any of our builds. Put on one zero, their energies agreed within 0.13 meV per atom in nine of ten, but about one magnetic run in fifty ended in another state."}, "notes": ["A learned potential took the relaxation's first steps, and DFT finished it. No distortion of lower symmetry was looked for, except any that an order of spins or orbitals brings, so the crystal may be unstable against one.", "The hull is built from a list of measured and predicted phases of these elements, in the same method. Most of those were relaxed by a learned potential and then loosely by DFT, which in a few left the potential's cell as it was.", "In our tests the cohesive energies of 22 transition metals missed by 0.4 eV per atom on average, and a compound carries its elements' errors in proportion.", "The states at the Fermi level are averaged over about 0.1 eV.", "A label such as Sc1 counts that element's sites, in the structure's order.", "The formation energy is relative to hcp Sc (ferromagnetic in r²SCAN, unlike the real metal; the moments lower that metal by about 40 meV per Sc atom), bcc Nb and graphite.", "Our list of phases has no other structure of this formula, so none was compared."], "values": {"formation_energy_eV_per_atom": -0.651, "energy_above_hull_meV_per_atom": 18, "cohesive_energy_eV_per_atom": 6.35, "band_gap_eV": 0.0, "states_at_fermi_level_per_eV_per_atom": 0.32, "unenhanced_sommerfeld_coefficient_mJ_per_K2_per_mol_of_atoms": 0.75, "density_g_per_cm3": 4.07, "volume_Å3_per_atom": 14.93, "magnetic_order": "none", "dimensions_of_bonding": 3, "is_polar": false, "nearest_neighbours_Å": {"Sc–C": 2.23, "Nb–C": 2.28}, "neighbours": {"Sc1": "4 C at 2.34 Å, 10 Sc (2 at 3.26, 4 at 3.27 and 4 at 3.34 Å) and 2 Nb at 3.29 Å", "Sc2": "4 C (2 at 2.25, 1 at 2.31 and 1 at 2.36 Å), 10 Sc at 3.06 to 3.52 Å and 2 Nb at 3.21 Å", "Sc3": "3 C (2 at 2.23 and 1 at 2.24 Å), 10 Sc at 3.06 to 3.52 Å and 2 Nb at 3.16 Å", "Nb": "6 C (2 at 2.28 and 4 at 2.29 Å), 10 Sc (4 at 3.16, 4 at 3.21 and 2 at 3.29 Å) and 2 Nb at 3.26 Å [NbC₆ octahedron]", "C1": "5 Sc (2 at 2.23, 2 at 2.25 and 1 at 2.36 Å) and 1 Nb at 2.28 Å", "C2": "4 Sc (1 at 2.24, 1 at 2.31 and 2 at 2.34 Å) and 2 Nb at 2.29 Å"}, "lowest_mixture_of_other_formulas": [{"formula": "Sc2NbC2", "space_group": "P-3m1", "share_of_atoms": 0.5, "formation_energy_eV_per_atom": -0.716, "structure_is_from": "our own calculations"}, {"formula": "Sc4C3", "space_group": "I-43d", "share_of_atoms": 0.35, "formation_energy_eV_per_atom": -0.641, "structure_is_from": "the Materials Project"}, {"formula": "Sc2C", "space_group": "R-3m", "share_of_atoms": 0.15, "formation_energy_eV_per_atom": -0.579, "structure_is_by_analogy": true}], "energy_above_that_mixture_meV_per_atom": 18}, "structure": {"cell": {"a": 14.276, "b": 3.264, "c": 6.582, "beta": 103.25}, "sites": [["Sc", "2a", 0, 0, 0], ["Sc", "4i", 0.3335, 0, 0.6477], ["Sc", "4i", 0.3397, 0, 0.1862], ["Nb", "2c", 0, 0, 0.5], ["C", "4i", 0.1639, 0, 0.5859], ["C", "4i", 0.4994, 0, 0.7443]], "relaxed_in": "r²SCAN", "before_relaxation": {"source": "a calculated one from the Alexandria database", "space_group": "C2/m", "cell": {"a": 14.32, "b": 3.267, "c": 6.587, "beta": 103.28}, "sites": [["Sc", "2a", 0, 0, 0], ["Sc", "4i", 0.3334, 0, 0.6476], ["Sc", "4i", 0.3399, 0, 0.1852], ["Nb", "2c", 0, 0, 0.5], ["C", "4i", 0.1647, 0, 0.5872], ["C", "4i", 0.4993, 0, 0.7458]]}}, "notes_on_the_results": {"notes": ["Through its 4 C, Sc1 shares edges with 2 Sc and 2 Nb, and corners with 8 Sc (Sc–C–Sc 91 to 92°) and 4 Nb. Through its 4 C, Sc2 shares edges with 3 Sc and 2 Nb, and corners with 9 Sc (Sc–C–Sc 92 to 179°) and 1 Nb. Through its 3 C, Sc3 shares edges with 1 Sc and 2 Nb, and corners with 9 Sc (Sc–C–Sc 91 to 179°). Through its 6 C, Nb shares edges with 10 Sc and 2 Nb, and corners with 6 Sc.", "The relaxed crystal is itself among the listed phases, one from Alexandria.", "No lower state came from starting with parallel or opposed spins."]}, "run_times": {"relaxation_and_ground_state": ["The learned potential PET-MAD, first guess at the structure, which DFT may not use (10 atoms): 15 s on 4 vCPUs (Intel Xeon).", "r²SCAN single point, 4 runs (10 atoms): from 11 s (240 k-points, light settings) to 18 s (80 k-points, spin-polarised) on 4 vCPUs (AMD EPYC), summing to 56 s.", "r²SCAN single point, 10 runs: from 8 s (10 atoms, 240 k-points, spin-polarised, light settings) to 26 s (20 atoms, 144 k-points, spin-polarised, light settings) on 16 vCPUs (AMD EPYC), summing to 2.5 min.", "r²SCAN relaxation (10 atoms, 288 k-points, 5 steps): 10 s on 16 vCPUs (AMD EPYC).", "r²SCAN single point with band energies (10 atoms, 288 k-points, bands at 404 k-points): 11 s on 16 vCPUs (AMD EPYC).", "Together these used 51 vCPU-minutes."]}}